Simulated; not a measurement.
{"formula": "Zr2PdGe2", "space_group": "P4/mbm", "property": "band gap", "method": {"name": "HSE06, without phonons or spin–orbit coupling", "program": "dft", "known_error": "In our tests HSE06 closed several narrow gaps, of up to 0.3 eV, and an optical one of 0.75 eV. A zero can also be false where the real crystal has a lower symmetry."}, "structure": {"cell": {"a": 6.632, "c": 4.064}, "sites": [["Zr", "4g", 0.1732, 0.6732, 0], ["Pd", "2b", 0, 0, 0.5], ["Ge", "4h", 0.3677, 0.8677, 0.5]], "relaxed_in": "r²SCAN", "starting_structure": "a calculated one from the Alexandria database"}, "values": {"band_gap_eV": 0.0}, "ground_state": {"method": "r²SCAN", "program": "dft", "energy_above_hull_meV_per_atom": 89, "band_gap_eV": 0.0, "magnetic_order": "none"}, "run_times": {"this_property": ["HSE06 single point with band energies (10 atoms, 108 k-points, bands at 8 k-points): 32 s on 16 vCPUs (Intel Xeon)."]}}